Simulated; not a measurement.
{"formula": "FrSeF6", "space_group": "R-3m", "property": "refractive index and optical absorption", "method": {"name": "r²SCAN by independent particles, moved to HSE06's gap, without excitons, local fields, phonons or spin–orbit coupling", "program": "dft", "known_error": "We have no test on magnets, and in our tests on 54 other crystals with direct gaps over 1.2 eV, it missed the refractive index measured below the gap by 3% on average."}, "notes": ["The onsets share the error of HSE06's gap. We have no test on such magnets, and in our tests on 44 magnetic insulators of 3d metals HSE06 missed the measured gap by 0.7 eV on average.", "The remaining notes are on the crystal's structure and ground state.", "Nearly all the compounds of Fr from which the hull is built are copies of like elements' compounds, so a missing competing phase is likelier than usual.", "r²SCAN can choose the wrong magnetic order, or give one to a crystal that really has none."], "caution": "Some of these results are doubtful; see the notes after them.", "values": {"refractive_index_at_long_wavelengths": 1.56, "electronic_permittivity": 2.45, "refractive_index_at_589_nm": 1.43, "refractive_index_at_589_nm_by_polarisation": {"across c": 1.41, "along c": 1.47}, "birefringence_at_long_wavelengths": 0.02, "birefringence_at_589_nm": 0.122, "abbe_number": null, "onset_of_direct_absorption_at_1_per_μm_eV": 1.91, "onset_above_band_gap_eV": 0.14, "onset_of_direct_absorption_at_10_per_μm_eV": 1.92, "direct_absorption_at_589_nm_per_μm": 0, "efficiency_of_an_ideal_solar_cell_0.5_μm_thick_by_direct_absorption_percent": 3.0}, "structure": {"cell": {"a": 8.087, "c": 8.166}, "sites": [["Fr", "3a", 0, 0, 0], ["Se", "3b", 0, 0, 0.5], ["F", "18h", 0.106, 0.894, 0.6308]], "relaxed_in": "r²SCAN", "starting_structure": "a guess, made by putting other elements into another crystal's structure, with its cell estimated from like compounds, by learned potentials and a fit to DFT's volumes"}, "ground_state": {"method": "r²SCAN", "program": "dft", "energy_above_hull_meV_per_atom": 29, "magnetic_order": "antiferromagnetic", "kind_of_order_is_decided_in_this_method": false}, "notes_on_the_results": {"notes": ["Every transition is moved up by 1.00 eV, which makes the least direct gap 1.91 eV, as in HSE06. The band gap in HSE06 is 1.77 eV, and without phonons nothing is absorbed between the two.", "The transition across r²SCAN's least direct gap is weak: its Kane energy 2|p|²/m is 0.11 eV, as a mean over polarisations (0.13 across c and 0.07 along c). No transition at that point up to 3.0 eV higher has a mean Kane energy of 1 eV. But absorption is strong just above that gap, so the transition across the least direct gap doesn't describe the edge.", "Up to 9 eV, the mean ε₂, smoothed by 0.1 eV, has peaks of 1.5 at 5.5 eV and 4.3 at 6.8 eV.", "The mean index doesn't rise from 656 nm to 486, where it is 2.04 and 1.54, so it has no Abbe number.", "Sunlight (AM1.5G) offers 20.5 mA/cm² above the band gap of 1.77 eV, of which a film 500 nm thick on a mirror, with no reflection at its front, absorbs 2.3 by direct transitions. With only the radiative loss of a perfect absorber with that gap, a film's efficiency would be 3.0%. That is as uncertain as the absorption near the edge.", "The shift exceeds the gap that it corrects, so the strength of the absorption near the edge is uncertain. Where that absorption is strong, the index is uncertain too, even at long wavelengths. In a magnet one shift for all transitions is crude, and those within an ion's own shell, which colour many such crystals, are missing.", "The order of its spins splits polarisations that the given structure makes alike, so the spread of the onsets is unsure, and the birefringence may owe something to that order.", "The remaining notes are on the crystal's structure and ground state.", "The magnetic order is undecided, since the lowest states are too close to rank with confidence.", "The gap depends on the order: in r²SCAN and on the same k-points, another state, with a net moment of 1.0 μB per formula unit, has a gap that is 0.26 eV narrower.", "Where a spin is spread over several atoms, as here, the gap in r²SCAN was typically about half of HSE06's in our tests."]}, "run_times": {"this_property": ["HSE06 single point with band energies (16 atoms, 30 k-points, bands at 5 k-points, spin-polarised): 31 s on 32 vCPUs (AMD EPYC).", "r²SCAN single point with independent-particle optics, 2 runs (16 atoms, 216 k-points, spin-polarised): 16 s (1 k-point for the optics, 23 empty bands) and 21 min (61 empty bands, k·p interpolation between the k-points) on 16 vCPUs.", "Together these used 6.0 vCPU-hours."]}}